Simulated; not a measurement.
{"formula": "LiPF", "space_group": "P-3m1", "property": "relaxed structure and formation energy", "method": {"name": "r²SCAN+rVV10", "program": "dft", "known_error": "On layered crystals in our tests, it missed measured formation enthalpies by 0.08 eV per atom and volumes by 1.9% on average; but in 131 F-rich crystals, r²SCAN+rVV10, mostly without a U, made every volume smaller than the measured one, by 6% on average. Its competing phases and elements may have used any of our builds. Put on one zero, their energies agreed within 0.13 meV per atom in nine of ten, but about one magnetic run in fifty ended in another state."}, "notes": ["A learned potential took the relaxation's first steps, and DFT finished it. No distortion of lower symmetry was looked for, except any that an order of spins or orbitals brings, so the crystal may be unstable against one.", "The hull is built from a list of measured and predicted phases of these elements, in the same method. Most of those were relaxed by a learned potential and then loosely by DFT, which in a few left the potential's cell as it was.", "The formation energy is relative to bcc Li, black P (measured enthalpies usually start from red P or else from white P, which lies higher) and F₂ molecules.", "Our list of phases has no other structure of this formula, so none was compared.", "The gap in r²SCAN+rVV10 is typically 20 to 30% too narrow, by our tests."], "values": {"formation_energy_eV_per_atom": -2.041, "energy_above_hull_meV_per_atom": 93, "cohesive_energy_eV_per_atom": 4.06, "band_gap_eV": 2.17, "gap_is_direct": false, "least_direct_gap_eV": 2.43, "density_g_per_cm3": 2.28, "volume_Å3_per_atom": 13.83, "magnetic_order": "none", "dimensions_of_bonding": 2, "is_polar": false, "nearest_neighbours_Å": {"Li–F": 1.87, "P–P": 2.23}, "neighbours": {"Li": "4 F (3 at 1.87 and 1 at 1.98 Å), 3 Li at 2.66 Å and 1 P at 3.03 Å [LiF₄P trigonal bipyramid]", "P": "3 P at 2.23 Å and 1 Li at 3.03 Å", "F": "4 Li (3 at 1.87 and 1 at 1.98 Å)"}, "lowest_mixture_of_other_formulas": [{"formula": "LiF", "space_group": "Fm-3m", "share_of_atoms": 0.667, "formation_energy_eV_per_atom": -3.201, "structure_is_from": "the Materials Project"}, {"formula": "P", "share_of_atoms": 0.333}], "energy_above_that_mixture_meV_per_atom": 93}, "structure": {"cell": {"a": 3.23, "c": 9.19}, "sites": [["Li", "2d", "1/3", "2/3", 0.1034], ["P", "2d", "1/3", "2/3", 0.4331], ["F", "2d", "1/3", "2/3", 0.8884]], "relaxed_in": "r²SCAN+rVV10", "before_relaxation": {"source": "a calculated one from the Alexandria database", "space_group": "P-3m1", "cell": {"a": 3.267, "c": 9.928}, "sites": [["Li", "2d", "1/3", "2/3", 0.099], ["P", "2d", "1/3", "2/3", 0.4379], ["F", "2d", "1/3", "2/3", 0.8925]]}}, "notes_on_the_results": {"notes": ["Through its 1 P and 4 F, Li shares edges with 3 Li, and corners with 6 Li (Li–F–Li 120°).", "The strongest bonds, judged by their lengths, form layers, and the shortest contact between those is Li–P at 3.03 Å.", "No moments survive from a start with parallel spins.", "The band gap is indirect, from a point near k = (0.15, 0.15, 0) to a point near k = (0, 0.37, 0.3). The least direct gap lies at a point near k = (0.3, 0, 0.02). Here k is in the reciprocal axes of the conventional cell."]}, "run_times": {"relaxation_and_ground_state": ["The learned potential PET-MAD, first guess at the structure, which DFT may not use (6 atoms): 14 s on 4 vCPUs (AMD EPYC).", "r²SCAN+rVV10 single point (6 atoms, 144 k-points, spin-polarised): 7 s on 4 vCPUs (Intel Xeon).", "r²SCAN+rVV10 relaxation (6 atoms, 144 k-points, 9 steps): 13 s on 4 vCPUs (Intel Xeon).", "r²SCAN+rVV10 relaxation (6 atoms, 576 k-points, 2 steps): 4 s on 16 vCPUs (Intel Xeon).", "r²SCAN+rVV10 single point with band energies, 3 runs (6 atoms, 144 k-points): from 5 s (bands at 56 k-points) to 8 s (bands at 124 k-points) on 4 vCPUs (Intel Xeon), summing to 18 s.", "Together these used 4.5 vCPU-minutes."]}}